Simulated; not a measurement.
{"formula": "Y6SnS4", "space_group": "Cmcm", "property": "optical response and colour of a metal", "method": {"name": "r²SCAN", "program": "dft", "known_error": "In our tests on 21 metals, its reflectance near 633 nm missed the measured one by 4 percentage points in the median, but by 19 to 28 in copper, TiN and AuAl₂, and in an earlier test by 38 in VN."}, "notes": ["The spectrum is that of independent particles, without local fields or spin–orbit coupling. The free electrons' damping isn't calculated, but taken as 0.1 eV. The transitions between bands are smeared by 0.1 eV, and their lifetimes, which would smooth peaks and dips, are left out.", "A reflectance is a flat surface's at normal incidence, and the colour is that of its mirror reflection in daylight. They and ε are means over polarisations. The film is free-standing and has that mean ε, and the sunlight is AM1.5G. The sphere is far smaller than the wavelength, and a value for a range is a mean over photon energy.", "The lowest plasmon is taken as the first energy at which ε₁ rises through zero with an ε₂ under 2, or under 5 if that zero is sharp. The strongest peak of energy loss can lie far higher. Over 8 eV ε₁ often grazes zero, so the plasmon can be many eV wide, and another zero could have counted. Its energy hasn't been tested against measurement."], "structure": {"cell": {"a": 4.033, "b": 12.927, "c": 19.87}, "sites": [["Y", "4a", 0, 0, 0], ["Y", "4c", 0, 0.1604, 0.25], ["Y", "8f", 0, 0.2691, 0.5847], ["Y", "8f", 0, 0.4601, 0.1603], ["Sn", "4c", 0, 0.8371, 0.25], ["S", "8f", 0, 0.0953, 0.1218], ["S", "8f", 0, 0.363, 0.0395]], "relaxed_in": "r²SCAN", "starting_structure": "a calculated one from the Alexandria database"}, "values": {"unscreened_plasma_energy_of_free_electrons_eV": 2.22, "least_unscreened_plasma_energy_over_polarisations_eV": 1.69, "polarisation_of_plasmon_and_onset": "along b", "lowest_plasmon_eV": 15.73, "interband_onset_eV": null, "reflectance_percent": {"450 nm": 39, "550 nm": 40, "633 nm": 51, "650 nm": 54}, "permittivity_at_633_nm": {"ε1": -4.1, "ε2": 7.1}, "interband_ε2": {"0.5 eV": 68, "0.75 eV": 41, "1 eV": 30, "1.25 eV": 22, "1.5 eV": 17, "2 eV": 6.8, "3 eV": 5.5, "5 eV": 4.6}, "plasmonic_quality_−ε1/ε2_at_633_nm": 0.58, "colour_CIELAB": {"L*": 71, "a*": 5, "b*": 4, "C*": 6}, "sunlight_absorbed_by_an_opaque_piece_percent": 45, "daylight_through_a_10_nm_film_percent": 48, "width_of_hyperbolic_range_eV": 0.0, "absorption_of_a_small_sphere_in_water_um2_per_um3": {"400 to 700 nm": 32, "700 to 1350 nm": 7.9}, "mean_interband_ε2_from_800_to_2500_nm": 32}, "ground_state": {"method": "r²SCAN", "program": "dft", "energy_above_hull_meV_per_atom": 11, "magnetic_order": "none"}, "notes_on_the_results": {"notes": ["The free electrons' plasma energy is 2.22 eV (2.4 along a, 2.5 along b and 1.7 along c). The plasmon is given for light polarised along b, where the crystal conducts best. That polarisation's ε₁ first rises through zero at 2.06 eV, but with an ε₂ of 6.9 that is too damped to count as a plasmon. The lowest zero that is sharp, or has little loss, is the plasmon at 15.73 eV.", "For light polarised along b, the ε₂ of the transitions between bands is already over 1 at 0.3 eV, the lowest energy that is looked at, so no onset is given. A clear window, in which it stays under 1 just above the plasmon, is looked for only where the plasmon lies under 5 eV.", "At 633 nm, by axis, ε is −1.9 + 7.1i along a, −1.5 + 6.8i along b and −8.9 + 7.4i along c. Depending on the polarisation, it reflects 43% along a, 41% along b and 69% along c, a contrast of 28 points.", "Between 0.5 and 5 eV, a small sphere of it in water absorbs with its most prominent peak at 3.12 eV, where its cross-section for each volume is 44 μm² per μm³ and ε is −0.51 + 4.9i for the polarisation that absorbs most. The sphere's plasmon needs ε₁ near −3.5 and a small ε₂.", "From 0.80 eV to 1.32 eV, ε₁ is negative for one polarisation and positive for another, and that is the widest of several such stretches. But to count as hyperbolic it has to be larger in size than ε₂ in both, and no such range is 0.05 eV wide. Within that stretch it comes nearest at 1.16 eV, where ε is −14 + 20i along a, −17 + 25i along b and 4.0 + 30i along c."]}, "run_times": {"this_property": ["r²SCAN single point with independent-particle optics (22 atoms, 225 k-points, 310 bands, k·p interpolation between the k-points): 2.7 min on 16 vCPUs (AMD EPYC)."]}}